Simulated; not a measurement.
{"formula": "Fe3O4", "space_group": "Fd-3m", "property": "sound speeds, the Debye temperature, and rough estimates of the thermal conductivity", "method": {"name": "Christoffel's equation for sound, starting from the crystal as relaxed in rev-vdW-DF2", "program": "VASP 6.6.1", "in_general": "The elastic constants, from strained cells in the ground state's own method, give the speeds and the Debye temperature. Cahill's model gives the conductivity of a glass, and Slack's formula a rough one for the crystal, with no scattering calculated and the anharmonicity guessed from Poisson's ratio. In our test on 51 measured crystals, with r²SCAN's elastic constants, Slack's was typically off by a factor of 2.6, either way. The ground state's own program gives the stresses. Our own scripts fit the elastic constants to them, and apply the published formulas.", "caveats": ["The ground state's runs didn't search the filling of the open d or f shell, so a state of lower energy, perhaps with a gap, may have been missed."]}, "structure": {"origin_choice": 2, "cell": {"a": 8.33}, "sites": [["Fe", "8a", 0.125, 0.125, 0.125], ["Fe", "16d", 0.5, 0.5, 0.5], ["O", "32e", 0.2545, 0.2545, 0.2545]], "relaxed_in": "rev-vdW-DF2", "starting_structure": "a measured one from the Crystallography Open Database"}, "values": {"longitudinal_sound_speed_of_a_polycrystal_in_km/s": null, "shear_sound_speed_of_a_polycrystal_in_km/s": null, "Debye_mean_of_the_sound_speeds_in_km/s": null, "highest_sound_speed_in_any_direction_in_km/s": null, "lowest_sound_speed_in_any_direction_in_km/s": null, "acoustic_impedance_of_a_polycrystal_in_MRayl": null, "Debye_temperature_from_the_elastic_constants_in_K": null, "least_lattice_thermal_conductivity_at_300_K_by_Cahill's_model_in_W/(m_K)": null, "lattice_thermal_conductivity_at_300_K_by_Slack's_formula_in_W/(m_K)": null}, "notes_on_the_results": {"notes": ["Sound, from the elastic constants by VASP's rev-vdW-DF2: not settled, since a strained cell's calculation failed."]}, "run_times": {"this_calculation": ["The learned potential PET-OMat, finite-difference Hessian to precondition DFT's relaxation, 2 runs (14 atoms): 11 to 12 s each on 4 vCPUs (AMD EPYC).", "VASP, rev-vdW-DF2 relaxation in a fixed cell for the elastic constants (14 atoms, 10×10×10 k-mesh, spin-polarised, 7 steps): 86 min on 16 vCPUs (AMD EPYC).", "VASP, rev-vdW-DF2 relaxation in a fixed cell for the elastic constants, unfinished (14 atoms, 10×10×10 k-mesh, spin-polarised): 6.0 h on 16 vCPUs (AMD EPYC).", "Together these used 119 vCPU-hours."]}}